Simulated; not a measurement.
{"film": "amorphous In–Hf–Zn oxide (In:Hf:Zn = 3:1:2)", "defect": "one added H", "series": "Added H atoms in amorphous In–Hf–Zn oxide (In:Hf:Zn = 3:1:2), from site to site", "method": "Plane-wave PAW DFT in our DFT code, at the one k-point (¼, ¼, ¼) and at the film's own fixed lattice. r²SCAN found the structures, with the middle of a smooth cutoff at 330 eV in the searches and then at 540 eV. HSE06, DD-PBE0 and HISS are single points at those structures, at 510 eV. DD-PBE0 has 1/ε∞ = 0.251 of exact exchange, by the film's calculated ε∞, and HISS is a double range-separated hybrid. An even number of electrons was relaxed without spin, and then tested for a lower magnetic state in r²SCAN, but in the hybrids only at saddles with a narrow gap. \"HSE06, relaxed\" is no single point, but has each structure converged again in HSE06. At each charge DFT relaxed starting structures about the site, and for a full shell that stayed there a learned potential proposed more. The lowest form at the site was taken, which needn't be the lowest in the cell. Where hops were searched, it then settled, step by step, into any lower minimum that it reaches with its electrons kept, either over less than 0.2 eV or, if that minimum is no hop away, by a way no higher than its lowest hop. Values are for the settled form unless they say otherwise. H was searched throughout one sphere, of radius 3.5 Å about an O, so its forms lie at different places. At +1 it's a hydroxyl. At −1 it was searched as H⁻ on metal, and separately as a hydroxyl beside two electrons that metals trap within 4.2 Å of the H, and a level takes the lower of those in each method unless it says otherwise. That second search mostly began by drawing two metals together as the O between them made way, or by making room for a lone pair on any Sn, Sb or Ge. It had no learned potential, hops or settling, so how fast its form arises is unknown, and charge 0 wasn't started from it. A formation energy has the Fermi level at the conduction edge, counts O from ½O₂ and H from ½H₂ at rest, and has Kumagai and Oba's correction for a charge's images. A level (q/q′) is the Fermi level at which those charges tie. Levels are counted from the same method's conduction edge in the perfect cell, with its atoms at rest, so a negative one is in the gap and a positive one in the band. That edge is at Γ, from a 2×2×2 mesh. Electrons that spread over more than a quarter of the atoms are the band's, and give no value. Atoms' shares and charges, lengths and harmonic wavenumbers are r²SCAN's. A free energy adds the ideal gas and three modes for each atom that comes or goes, and no other change in the film's vibrations or edges. To see whether the glass itself had relaxed, each full shell's form was undone, with any missing O put back in the best of up to 25 holes. A form one hop away wasn't, and may include such a gain. It's the end of one of the lowest few hops, and others may end lower. A metal counts as bonded to O and to H within 2.65 and 2.45 Å for In, 2.75 and 2.45 Å for Hf and 2.5 and 2.25 Å for Zn. A bond to O is broken or made if it passes that by 0.15 Å on both sides. Coordinates are in Å from the O, the vacant site, the H or the middle of two H.", "film's_making": "The film is modelled by 6 cubic and periodic cells of 145 atoms, with no surface and no hydrogen of their own. They're fully oxidised (In at +3, Hf at +4, Zn at +2), so no cation dopes them, and they have no carriers. A learned potential cooled each from a melt, at 30 K/ps from 1,900 to 700 K, at no pressure. Its cations began mixed at random, and cells so small can't show whether they would separate. 1 more of this film's cells was dropped for beginning to crystallise. r²SCAN relaxed the cells to zero pressure, though a cube keeps a shear stress, mostly of 1 to 2 GPa, and aged them: it put a vacancy (neutral, and +2) or a proton at each O, or a hydride beside each metal atom, relaxed, undid that and relaxed again, and kept forms that were over 0.04 eV lower with no O–O or metal–metal bond. A wider search can still find lower ones. A sputtered or ALD film isn't made so, and its structure may differ.", "known_errors": "A random sample of defects was repeated, across some tens of amorphous oxides of In or Sn with various other cations. At the same structures, 34 r²SCAN levels differed in VASP by 0.03 eV, and 70 formation energies by 0.05 (root mean squares; 2 and 4% of the gap). From each method's conduction edge, 136 levels lay on average 0.53 eV higher in r²SCAN than in the RPA with G₀W₀'s edge, and 0.38 higher in HSE06 (20 and 14% of G₀W₀'s gap). DD-PBE0's and HISS's differed from the RPA's by 2 and 4% of it (root mean squares), though their gaps are 19 and 23% wider. None of those was a one-electron level, or that of a hydroxyl's own search. At 16 sites in ten oxides with other cations than In, Ga and Zn, about 50% more starts were added to r²SCAN's search for a hydroxyl at −1. Fourteen kept their energy within 0.05 eV. One came out 0.09 eV higher, and one 0.74 lower, which lowers its level by about a third of r²SCAN's gap. The following tests are of the same methods in amorphous In–Ga–Zn oxides. At 34 sites r²SCAN's search was repeated with twice the effort and another seed. Of their 60 forms, 49 kept their energy within 0.05 eV. Seven came out lower, by up to 0.4 eV (about 30% of r²SCAN's gap), and four higher, by up to 0.75. Forms in five compositions were relaxed again in cells eight times as large, in r²SCAN at the lower cutoff and with no new search. Some bare vacancies then gave their electrons to the band, and fell by 0.4 to 1.5 eV (30% of r²SCAN's gap or more), so the small cell can hold forms that a film wouldn't. They were all three neutral ones whose filled level lay within 0.3 eV of the conduction edge, three of 13 from there to 0.7, and seven of nine at +1 within 0.6, but none of 13 deeper forms. With electrons kept at the defect, 39 levels moved by 0.05 eV (root mean square; 4% of that gap), and 81 formation energies by 0.06, but 20 others, in which more than five atoms move over 0.5 Å, by 0.18 (15%). Those tests were made before the hydroxyl was searched at −1. With about twice the starts its energy stayed within 0.05 eV at 17 of 24 sites, fell at six, by up to 0.3 eV (about 25% of r²SCAN's gap), and rose at one, by 0.4. A site then also starts from the whole cell's other minima, which lowered about one in eight, by a median of 0.3 eV and up to 1.2. Others may be missed by as much. In cells eight times as large, 20 forms with two electrons trapped beside one H were relaxed again too. Five of the nine whose filled level lay over r²SCAN's conduction edge or within 0.3 eV of it gave them to the band, but none of 11 deeper ones. With their electrons kept, their levels moved by 0.05 eV (root mean square; 3% of r²SCAN's gap). With the hydroxyl, 13 r²SCAN levels differed in VASP by 0.02 eV (2% of the gap), and 11 lay on average 0.57 eV over the RPA's, HSE06's 0.36 over, DD-PBE0's 0.04 under and HISS's 0.06 over (19, 12, 1 and 2% of G₀W₀'s gap). The correction for images puts its whole charge at the H, which by a model of two point charges lowers its level by about 0.02 eV.", "lab_check": "Nothing that this method gives for defects in this film has been checked against measurements. Against six measured amorphous oxides with Sn or Mg, HSE06's gaps were on average 31% too narrow, and HISS's and DD-PBE0's 12 and 15% off (root mean squares). What follows is of the same method in oxides of In, Ga and Zn alone. We found no measured thermodynamic level or formation energy of this defect in an amorphous film, so those and their trends with composition are unchecked. r²SCAN and HSE06 make H a shallow donor in crystalline ZnO, In₂O₃ and β-Ga₂O₃, as H or muonium is observed to be, while DD-PBE0 and HISS put its (+1/−1) level 0.3 eV under β-Ga₂O₃'s conduction edge. In dense amorphous InGaZnO₄ each method makes the lowest H⁺ stabler than the lowest H⁻ up to the conduction edge, in all eight cells, and in HSE06 no neutral atom was stable at any of 58 sites, as measured carriers and muons imply. A hydroxyl beside two trapped electrons, which was searched after that check, is stabler than the cell's lowest H⁺ at the edge in one of them in DD-PBE0 and HISS, and in none in r²SCAN or HSE06. With no bar set, H⁻'s filled level there (at the 50 or so sites where it stood out from the valence band) was on average 27% shallower in HSE06 than a measured state that grows with H but may be OH's, and 3 to 6% deeper in HISS and DD-PBE0. Five of hydrogen's harmonic wavenumbers in crystalline ZnO and In₂O₃ were 5.3% from measured ones in r²SCAN (root mean square, with the stretches' anharmonicity taken out), which just misses our bar of 5%. HSE06's gap of amorphous InGaZnO₄ is 21% under measured ones, and DD-PBE0's and HISS's are 8 to 9% over.", "cell": {"atoms": "In30 Hf10 Zn20 O85", "side_Å": 12.21, "film's_density_g/cm³": 7.16}, "site": "cell 5, site 77, an O that was chosen at random, apart from its cell's others", "cell's_gap_eV": {"r²SCAN": 1.5, "HSE06": 2.53, "DD-PBE0": 3.25, "HISS": 3.4, "HSE06, relaxed": 2.57}, "calculated_static_permittivity_in_the_correction": 17.2, "charges": [{"charge": "+1", "starting_structures": "50, of which 18 went to another place or bonding", "hydrogen_is": "a hydroxyl", "hydrogen": [{"nearest_O_Å": 0.99, "next_O_Å": 1.67, "between_those_O_Å": 2.65, "nearest_O's_metals": "Zn at 2.03 Å (4 O), In at 2.13 Å (5 O)", "Bader_charge_e": 0.6}], "from_the_chosen_site_Å": 2.32, "film's_change": {"furthest_move": "O by 0.97 Å", "move_over_0.5_Å": "4 O and 2 Zn", "bonds_broken": "3 In–O and 3 Zn–O", "bonds_made": "2 In–O, 1 Hf–O and 3 Zn–O"}, "atoms_within_3.5_Å_xyz": "H 0.00 0.00 0.00; O 0.11 -0.84 -0.51; O 0.16 1.52 0.69; Zn -1.73 -1.00 -1.35; In 2.00 -1.63 0.08; In 2.01 1.68 -0.23; Zn -1.39 2.30 -0.16; O 2.42 0.04 1.23; In 0.52 0.62 2.61; O -2.49 0.82 -1.23; O -1.21 -0.66 2.60; Zn -2.36 -1.86 1.58", "H's_wavenumbers_cm⁻¹": [3176, 1214, 868], "formation_energy_eV": {"r²SCAN": -0.64, "HSE06": -0.5, "DD-PBE0": -0.19, "HISS": -0.21, "HSE06, relaxed": -0.46}, "of_which_the_images'_correction_in_r²SCAN_eV": 0.09}, {"charge": "0", "searched_without": "any start from the hydroxyl beside trapped electrons, which with one electron may be a form too, and the lowest", "starting_structures": "2, of which 1 trapped their charge elsewhere in the film and 1 gave electrons to the conduction band", "no_form": "r²SCAN found none here, and the hybrids weren't tried."}, {"charge": "−1", "searched_as": "H⁻ on metal", "starting_structures": "45, of which 12 went to another place or bonding and 7 gave electrons to the conduction band", "hydrogen_is": "H on metal", "hydrogen": [{"nearest_O_Å": 2.385, "its_metals": "Zn at 1.66 Å (3 O), In at 2.03 Å (6 O), In at 2.04 Å (5 O)", "Bader_charge_e": -0.44}], "from_the_chosen_site_Å": 2.37, "film's_change": {"furthest_move": "O by 1.54 Å", "move_over_0.5_Å": "1 O", "bonds_broken": "1 In–O and 1 Zn–O", "bonds_made": "2 In–O"}, "atoms_within_3.5_Å_xyz": "H 0.00 0.00 0.00; Zn -0.40 0.05 -1.61; In -1.87 0.22 0.77; In 2.03 -0.26 0.03; O -0.77 2.08 0.87; O 1.38 -2.06 0.87; O -0.74 -1.94 -1.61; O 1.46 -0.35 -2.25; O -0.38 -0.12 2.71; O -1.89 -1.94 1.36; In 0.67 1.83 2.41; O -1.41 1.38 -2.41; O 2.22 0.31 2.20; In -0.37 -3.13 0.21; O 2.91 1.52 -0.36; O -3.22 -0.94 -0.89", "H's_wavenumbers_cm⁻¹": [1428, 1115, 654], "highest_filled_Kohn–Sham_level_with_over_8%_on_H,_where_near_or_over_the_valence_edge_eV": {"HISS": -3.2}, "formation_energy_eV": {"r²SCAN": 0.66, "HSE06": 0.53, "DD-PBE0": 0.2, "HISS": 0.12, "HSE06, relaxed": 0.5}, "of_which_the_images'_correction_in_r²SCAN_eV": 0.09, "a_lower_form_one_hop_away": {"hop": "from H on metal to a hydroxyl", "barrier_in_r²SCAN_eV": 0.7, "formation_energy_eV": {"r²SCAN": 0.38, "HSE06": 0.16, "DD-PBE0": -0.15, "HISS": -0.13, "HSE06, relaxed": 0.09}}, "to_add_for_a_free_energy_eV": {"for its H, against 0.05 bar of H₂": {"100 °C": 0.31}}}, {"charge": "−1", "searched_as": "a hydroxyl beside two trapped electrons", "starting_structures": "99, of which 20 went to another place or bonding, 43 gave electrons to the conduction band and 8 trapped their charge elsewhere in the film", "hydrogen_is": "a hydroxyl", "hydrogen": [{"nearest_O_Å": 0.977, "next_O_Å": 2.32, "between_those_O_Å": 2.78, "nearest_O's_metals": "Zn at 2.12 Å (4 O), In at 2.19 Å (6 O), Zn at 2.25 Å (5 O)", "Bader_charge_e": 0.52}], "trapped_electrons": {"of_the_highest_filled_level": "In with 4 O has 16% (and gains 0.62 e), Zn with 3 O has 16% (and gains 0.38 e)", "closest_of_those_metals": "In–Zn at 2.52 Å, against 2.84 in the perfect film"}, "from_the_chosen_site_Å": 2.27, "film's_change": {"furthest_move": "O by 1.68 Å", "move_over_0.5_Å": "1 O and 1 In", "bonds_broken": "2 In–O and 1 Zn–O", "bonds_made": "2 In–O"}, "atoms_within_3.5_Å_xyz": "H 0.00 0.00 0.00; O -0.81 -0.33 -0.43; O 1.80 -1.13 -0.92; In 1.19 1.24 1.59; Zn 0.28 -1.10 -2.07; Zn 2.11 0.90 -0.74; Zn -0.78 -2.08 0.99; In -1.99 1.51 -0.64; O 0.68 -1.34 2.14; O -0.71 2.60 0.71; O 1.29 2.21 -1.83; In 2.26 -2.29 0.89; O -0.23 1.15 3.19", "H's_wavenumbers_cm⁻¹": [3444, 873, 750], "trapped_electrons'_Kohn–Sham_level_eV": {"r²SCAN": -0.38, "HSE06": -0.94, "DD-PBE0": -1.62, "HISS": -1.42, "HSE06, relaxed": -1.03}, "formation_energy_eV": {"r²SCAN": 0.49, "HSE06": 0.23, "DD-PBE0": -0.09, "HISS": -0.1, "HSE06, relaxed": 0.19}, "of_which_the_images'_correction_in_r²SCAN_eV": 0.08, "to_add_for_a_free_energy_eV": {"for its H, against 0.05 bar of H₂": {"100 °C": 0.43}}, "relaxed_at_+1,_in_r²SCAN_at_the_lower_cutoff": {"over_the_form_given_at_+1_eV": 1.23, "film's_furthest_atom_from_its_first_place_Å": 1.26}}], "level_(+1/−1)_from_the_conduction_edge_eV": {"r²SCAN": 0.57, "HSE06": 0.36, "DD-PBE0": 0.05, "HISS": 0.05, "HSE06, relaxed": 0.32}, "that_level_with_each_form_at_−1_eV": {"searched as H⁻ on metal": {"r²SCAN": 0.65, "HSE06": 0.52, "DD-PBE0": 0.19, "HISS": 0.16, "HSE06, relaxed": 0.48}, "searched as a hydroxyl beside two trapped electrons": {"r²SCAN": 0.57, "HSE06": 0.36, "DD-PBE0": 0.05, "HISS": 0.05, "HSE06, relaxed": 0.32}}, "that_level_with_the_lower_forms_one_hop_away_eV": {"r²SCAN": 0.51, "HSE06": 0.33, "DD-PBE0": 0.02, "HISS": 0.04, "HSE06, relaxed": 0.27}, "stable_charge_at_the_conduction_edge,_before_any_hop": {"r²SCAN": "+1", "HSE06": "+1", "DD-PBE0": "+1", "HISS": "+1", "HSE06, relaxed": "+1"}, "those_methods_agree_on_it": true, "notes": ["At charge +1, the film doesn't go back once the defect is undone, but in r²SCAN stays 0.29 eV over where it began."], "note_on_the_runs": "A run of rough relaxations has up to four, with the time of all and the steps of the longest.", "run_times": ["rough r²SCAN relaxations of a search, in our DFT code, 58 runs (145 to 146 atoms): 89 to 2,240 s each on 4 vCPUs (AMD EPYC, Intel Xeon).", "relaxations with a learned potential, and not DFT, 2 runs (146 atoms): 5 to 7 s each on one shared H100.", "r²SCAN relaxation and single point, in our DFT code, 5 runs (145 to 146 atoms): 207 to 631 s each on 8 vCPUs (AMD EPYC, Intel Xeon).", "single points in HSE06, DD-PBE0, HISS, with the search for lower states, in our DFT code, 4 runs (145 to 146 atoms): 42 to 50 s each on one H100.", "HSE06 relaxation and single point, in our DFT code, 4 runs (145 to 146 atoms): 22 to 37 s each on one H100.", "r²SCAN force constants by finite differences, in our DFT code, 3 runs (146 atoms): 170 to 543 s each on 8 vCPUs (AMD EPYC, Intel Xeon).", "the molecule H₂ in each method, in our DFT code (2 atoms): 128 s on 8 vCPUs (AMD EPYC).", "single points in r²SCAN, HSE06, DD-PBE0, HISS, with the search for lower states, in our DFT code (145 atoms): 112 s on one H100.", "single points in HSE06, with the search for lower states, in our DFT code (145 atoms): 43 s on one H100."]}